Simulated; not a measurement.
{"formula": "V4O7", "space_group": "P-1", "property": "orbital make-up of the electronic states", "method": {"name": "r²SCAN+U (U = 1 eV on V), with Löwdin's projections of the states", "program": "our DFT code", "known_error": "In our tests on eleven compounds of Cr to Ni, VASP's U, which acts on other orbitals than our DFT code's, gave the d states 1 to 9 points more of the valence edge, in one made the lowest empty state another band's, and moved the d states' centre up by up to 0.4 eV and the anion's p down by up to 0.6 in the five where those were compared, while another choice of orbitals often changes a share by 10 to 60% of itself."}, "notes": ["Our DFT code projects the states on free atoms' orbitals, made orthogonal by Löwdin's method, and our own script averages over energy, so counts and shares are approximate.", "A shell's centre is the mean energy of the middle 80% of its filled states, over all its element's atoms, and its marks are the means around their 10% and 90% points. Its count includes its share of the bonds, so a formally empty shell has one too.", "What a shell has below the lowest energy that is counted, as in the 2s bands of N, O and F, is left out, so its count can be short.", "Energies are from the valence-band top, and states are counted down to −12 eV. A shell may have gaps between its marks, so its centre is a mean and needn't be a level. Weight in a distant band can pull a mark far out, and the centre too.", "The U lowers the filled states of the shell that it acts on and raises the empty ones, so these figures depend on its size.", "The shares of the highest filled and the lowest empty state are means over any states that are degenerate with them. Those within 0.3 eV can differ, since a flatter band nearby can outweigh that state.", "The rest of the states lies in shells that aren't named, such as most elements' outer s, or in no orbital, as between the atoms. Most metals' empty p shells aren't projected on, so their neighbours' counts and shares take in part of that weight.", "The remaining notes are on the crystal's structure and ground state.", "In our tests on oxides, the gap in r²SCAN with a U missed measured ones by 0.5 eV on average, and was about as often too wide as too narrow.", "r²SCAN+U can choose the wrong magnetic order, or give one to a crystal that really has none."], "caution": "The crystal's structure or ground state is in some doubt; see the notes after the results.", "structure": {"cell": {"a": 5.553, "b": 6.854, "c": 6.966, "alpha": 63.31, "beta": 71.54, "gamma": 76.48}, "sites": [["V", "2i", 0.193, 0.0972, 0.2565], ["V", "2i", 0.1868, 0.102, 0.7542], ["V", "2i", 0.2754, 0.6319, 0.5925], ["V", "2i", 0.2776, 0.6259, 0.0893], ["O", "2i", 0.03, 0.1689, 0.0155], ["O", "2i", 0.0852, 0.4001, 0.2513], ["O", "2i", 0.1656, 0.7726, 0.302], ["O", "2i", 0.2008, 0.944, 0.5727], ["O", "2i", 0.3576, 0.3294, 0.5929], ["O", "2i", 0.4041, 0.525, 0.8496], ["O", "2i", 0.4528, 0.8902, 0.8708]], "relaxed_in": "r²SCAN+U (U = 1 eV on V)", "starting_structure": "a measured one from the Crystallography Open Database"}, "values": {"filled_shells": {"V 3d": {"electrons_per_atom": 3.0, "centre_eV": -3.36, "lower_mark_eV": -6.6, "upper_mark_eV": -0.4}, "O 2p": {"electrons_per_atom": 4.9, "centre_eV": -4.69, "lower_mark_eV": -6.7, "upper_mark_eV": -2.7}}, "shares_within_0.3_eV_of_the_valence_band_top_percent": {"V 3d": 78, "O 2p": 20, "the rest": 2}, "shares_within_0.3_eV_of_the_conduction_band_bottom_percent": {"V 3d": 88, "O 2p": 10, "the rest": 2}, "shares_of_the_highest_filled_state_percent": {"V 3d": 71, "O 2p": 27, "the rest": 2}, "shares_of_the_lowest_empty_state_percent": {"V 3d": 93, "O 2p": 6, "the rest": 1}, "other_spins_edge_below_the_valence_band_top_eV": 2.29, "other_spins_edge_above_the_conduction_band_bottom_eV": 1.06, "top_and_bottom_have_opposite_spins": false}, "ground_state": {"method": "r²SCAN+U", "program": "our DFT code", "energy_above_hull_meV_per_atom": 0, "magnetic_order": "ferromagnetic"}, "notes_on_the_results": {"notes": ["The remaining notes are on the crystal's structure and ground state.", "Learned potentials relaxed some other structures of this formula and put them higher, and DFT didn't calculate them, so one may still be lower.", "The electrons with a U may settle in several states, and this is the lowest that a search found in this cell."]}, "run_times": {"this_property": ["Our DFT code, r²SCAN+U single point with density of states (22 atoms, 150 k-points, 891-point k-mesh for the density of states, spin-polarised): 2.1 min on 16 vCPUs (AMD EPYC)."]}}